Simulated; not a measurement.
{"formula": "IrPtZn4Ge2", "space_group": "P-6m2", "property": "Bader charges", "method": {"name": "r²SCAN, with Bader's analysis of the density", "program": "our DFT code", "known_error": "In our tests on over 100 crystals, our DFT code's and VASP's mean charges of an element differed by 0.01 e in the median, and by about 0.3 e at most, in perchlorates, where our DFT code's match a calculation with all the electrons."}, "notes": ["A Bader charge is not an oxidation state: in a salt it's usually smaller, and in an alloy it also counts how the atoms share the space.", "Our own script averages the atoms' charges, and gives any maximum of the density on a bond between two like atoms of a non-metal or metalloid to those atoms.", "Electrons between the atoms, as in an electride, count as an atom's unless the density has a maximum there.", "The values leave out spin–orbit coupling."], "structure": {"cell": {"a": 4.217, "c": 8.105}, "sites": [["Ir", "1a", 0, 0, 0], ["Pt", "1d", "1/3", "2/3", 0.5], ["Zn", "2g", 0, 0, 0.3208], ["Zn", "2h", "1/3", "2/3", 0.172], ["Ge", "1e", "2/3", "1/3", 0], ["Ge", "1f", "2/3", "1/3", 0.5]], "relaxed_in": "r²SCAN", "starting_structure": "a calculated one from the Open Quantum Materials Database"}, "values": {"mean_charges_e": {"Ir": -1.31, "Pt": -1.29, "Zn": 0.49, "Ge": 0.33}, "mean_basin_volumes_Å3": {"Ir": 20.9, "Pt": 21.1, "Zn": 12.8, "Ge": 15.8}}, "ground_state": {"method": "r²SCAN", "program": "our DFT code", "energy_above_hull_meV_per_atom": 54, "magnetic_order": "none"}, "run_times": {"this_property": ["Our DFT code, r²SCAN single point with Bader charges (8 atoms, 864 k-points): 46 s on 4 vCPUs (Intel Xeon)."]}}